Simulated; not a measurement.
{"material": "amorphous SiO₂/largely crystalline HfO₂ with an oxide layer of 50% Dy and 50% Sm", "family": "dipole layers between amorphous silica and largely crystalline hafnia", "design": {"dopant": "Dy", "codopant": "Sm", "share": 50}, "added_cations_1e14_per_cm2": {"Dy": 3.63, "Sm": 3.63}, "method": "Learned potentials made this structure. NEP89 quenched the two films, and PET-MAD relaxed them, and then, with every mass set to 25 u, melted the middle of the stack at 5000 K, held it at 3200 K for 4.5 ps, cooled it to 1400 K in 9 ps and then to 100 K, and relaxed it. r²SCAN in our DFT code at 500 eV (PAW, Γ point, dipole correction) then relaxed it for up to 12 steps, towards 0.12 eV/Å. Atoms tagged 0 stayed where the potentials put them, and those tagged 2 moved as one body. The undoped stacks' and crystalline oxides' values were calculated beforehand in our DFT code, with the same PAW files. A threshold shift is the vacuum step of a blank, which is the same stack with a layer of HfO₂, less this stack's. The learned potential is poor for open 4f shells, so it melted Y in place of Dy, and only the DFT relaxation tells the two apart. There Dy is trivalent, with its 4f electrons held in the core, so their levels are left out of the gap. The learned potential is poor for open 4f shells, so it melted Y in place of Sm, and only the DFT relaxation tells the two apart. There Sm is trivalent, with its 4f electrons held in the core, so their levels are left out of the gap.", "check_against_measurements": "This method missed its check: for six elements, differences between mean shifts were 0.32 V off, where 0.25 was allowed and predicting no change gives 0.44. That supports a large change's direction, and not its size. The other quantities are unchecked. Measured with Dy alone, in other stacks: about −0.25 V from a 1 nm cap, of which an unknown share reached the interface (Van Elshocht et al., Journal of Vacuum Science and Technology B 27, 209, 2009). No measured shift was compared for Sm.", "limits": "There is no silicon channel, gate metal or fixed charge, and the layer was put at the interface by hand. The potentials have no explicit long-range electrostatics. PET-MAD's energies favour large dipoles more than r²SCAN's do, so it probably exaggerates differences between layers. The slab's free faces can set its gap. The melt's height is fixed by an assumed volume for each oxide, which the added thickness mostly repeats.", "note": "This is one small glass. Its step scatters from glass to glass by 0.6 to 1.2 V, depending on the layer, so only the mean of many is a prediction. A state's shares are as our DFT code divides it among the atoms, and another division would give other shares.", "caution": "Some of these results are doubtful; see the notes after them.", "zero_of_the_shifts": "The blank only adds HfO₂ to HfO₂, which should shift nothing, yet its vacuum step lies 0.26 ± 0.05 V from that of the stack with no layer, for an unknown cause. So the zero of these shifts is unsure by about that much, and those from the blank were mostly more negative than the measured ones.", "threshold_shift_of_all_cells_V": {"mean": -0.524, "standard_error": 0.077, "cells": 128, "mean_from_the_stack_with_no_layer": -0.259}, "r2SCAN": {"vacuum_step_hafnia_less_silica_eV": -1.628, "slab_gap_eV": 3.767, "highest_filled_state_shares": {"O": 0.94, "Si": 0.04, "Hf": 0.0, "Sm": 0.02, "Dy": 0.0}, "lowest_empty_state_shares": {"O": 0.39, "Si": 0.0, "Hf": 0.61, "Sm": 0.0, "Dy": 0.0}, "threshold_shift_V": -0.213, "largest_force_left_eV_per_angstrom": 0.32, "dopants": {"Dy": {"effective_coordination_number": 5.58, "oxygen_bond_angstrom": 2.259, "share_of_its_oxygens_on_Si": 0.25, "share_of_its_oxygens_on_Hf": 0.7}, "Sm": {"effective_coordination_number": 4.51, "oxygen_bond_angstrom": 2.28, "share_of_its_oxygens_on_Si": 0.73, "share_of_its_oxygens_on_Hf": 0.27}}, "Si_O_Si_bridges": 40, "oxygens_on_one_Si": 16, "O_O_bonds": 0}, "structure_from_the_learned_potentials": {"cell_angstrom": [10.5, 10.5, 30.0], "elements": "O Si O Si O O Si Si O Si O Si O O O O Si O O O O Si Si O O O Si O O O O O Si O O O O Si O O O O Si O O Si Si Si O O O Si O O Si O O O O O O Si Si O O O O O Si Si Si Si O Hf O O Hf O O O Hf Hf O O O Hf O Hf O Hf O O Hf O O O O Hf O O O O O Hf Hf O O Hf Hf O O Hf Hf O Hf O O Hf O O O O O O O O Hf O Hf O Hf O O O O O O Hf O O O Hf Hf Hf O O Sm O Dy O Sm Dy O O O O Dy O O Sm Dy O O Sm", "tags": "00111000011111000101011110011001010101110110101111110011011000000000001111222222211212111121222212111111212122222222212111122221112212121111211111111111111111111111", "positions_angstrom": [[10.264, 2.8, 5.747], [2.263, 7.018, 7.292], [6.783, 7.876, 15.485], [7.739, 10.27, 12.38], [3.907, 6.814, 11.13], [3.798, 2.827, 8.537], [10.419, 5.594, 7.787], [8.931, 3.667, 6.256], [3.517, 6.931, 6.289], [5.321, 7.459, 15.008], [5.389, 1.675, 10.346], [4.198, 2.822, 10.091], [7.616, 5.548, 13.656], [4.792, 9.752, 11.239], [2.628, 7.058, 8.872], [5.298, 7.05, 8.113], [6.586, 6.3, 8.705], [4.288, 7.736, 16.266], [7.691, 7.498, 8.77], [8.998, 6.572, 11.014], [1.378, 5.684, 7.109], [8.888, 3.237, 17.505], [4.834, 9.74, 12.88], [9.173, 2.287, 10.17], [0.351, 0.401, 11.158], [4.754, 1.205, 6.595], [3.985, 2.627, 6.932], [7.23, 10.164, 10.84], [8.637, 9.088, 13.168], [5.816, 10.239, 8.566], [1.142, 0.468, 6.378], [4.871, 8.302, 13.664], [9.658, 3.0, 8.818], [3.687, 0.18, 13.501], [2.437, 2.69, 6.384], [3.191, 2.654, 11.339], [10.167, 6.987, 8.564], [6.199, 4.896, 13.846], [4.556, 4.391, 10.115], [6.327, 10.494, 13.268], [7.506, 3.908, 5.47], [1.734, 8.57, 10.89], [5.777, 0.077, 10.178], [3.308, 9.922, 7.688], [0.075, 2.777, 12.325], [5.055, 7.336, 6.525], [0.584, 9.568, 10.268], [9.071, 7.449, 9.686], [6.359, 6.04, 10.296], [8.624, 1.1, 12.49], [9.605, 8.913, 10.16], [4.998, 5.616, 11.036], [1.452, 8.335, 6.784], [1.031, 9.946, 8.784], [2.4, 7.107, 10.474], [1.717, 1.914, 16.396], [5.306, 8.948, 6.302], [1.453, 5.958, 10.997], [7.796, 7.582, 20.486], [5.923, 6.235, 5.66], [10.247, 4.506, 8.97], [1.723, 9.815, 7.362], [6.281, 4.722, 6.231], [6.855, 5.044, 7.72], [4.933, 3.802, 6.303], [8.547, 2.899, 7.639], [9.44, 5.187, 6.566], [0.447, 2.175, 8.232], [0.943, 2.064, 6.663], [4.836, 10.209, 7.26], [9.491, 9.523, 14.607], [9.859, 1.644, 11.525], [4.082, 7.648, 20.845], [2.208, 7.033, 20.328], [0.57, 6.486, 24.467], [0.565, 8.928, 24.528], [9.319, 2.54, 24.105], [2.316, 6.535, 22.508], [4.065, 6.485, 24.465], [2.317, 1.287, 22.524], [2.316, 7.781, 24.097], [0.415, 7.753, 17.357], [4.528, 1.683, 15.599], [9.316, 9.26, 22.715], [5.561, 5.307, 18.639], [5.818, 2.54, 24.106], [5.16, 2.431, 18.734], [5.814, 3.825, 20.107], [8.602, 10.029, 18.439], [4.471, 9.173, 17.935], [5.813, 6.539, 22.507], [6.233, 7.928, 18.496], [0.569, 5.122, 22.99], [2.316, 4.005, 22.709], [7.567, 8.928, 24.53], [0.567, 3.684, 24.524], [7.552, 10.102, 20.88], [9.316, 7.783, 24.098], [0.956, 5.436, 20.874], [3.01, 7.842, 18.474], [8.421, 4.609, 18.236], [2.577, 3.496, 13.992], [2.347, 2.436, 18.988], [9.184, 8.995, 20.024], [4.067, 10.374, 23.006], [3.293, 0.187, 17.519], [9.319, 6.535, 22.511], [7.446, 6.148, 18.991], [7.568, 10.376, 23.008], [5.818, 4.01, 22.711], [7.568, 1.242, 24.483], [2.317, 2.537, 24.106], [0.567, 10.374, 23.007], [9.32, 4.005, 22.706], [7.57, 5.122, 22.987], [0.57, 1.24, 24.483], [4.065, 8.926, 24.526], [9.427, 2.039, 20.621], [4.068, 1.24, 24.482], [9.78, 2.31, 18.596], [4.072, 4.221, 20.992], [5.262, 5.84, 14.853], [7.444, 2.475, 20.332], [5.818, 9.264, 22.718], [7.57, 3.684, 24.521], [5.817, 1.291, 22.524], [5.816, 7.782, 24.097], [0.537, 2.902, 21.094], [7.759, 8.868, 16.883], [7.584, 2.274, 17.237], [4.066, 5.121, 22.989], [2.316, 9.26, 22.715], [0.536, 8.025, 19.513], [9.318, 1.286, 22.525], [10.408, 0.186, 20.426], [7.565, 6.487, 24.461], [3.332, 4.223, 16.731], [2.149, 3.82, 20.426], [8.915, 7.482, 18.032], [9.769, 3.553, 16.228], [4.066, 3.683, 24.522], [3.599, 6.012, 17.496], [3.658, 2.321, 17.317], [5.899, 8.371, 20.692], [5.065, 9.952, 19.735], [1.598, 6.298, 16.707], [4.216, 2.465, 13.395], [7.256, 5.111, 20.725], [0.974, 0.861, 18.288], [8.391, 10.363, 15.487], [6.722, 1.45, 15.473], [2.204, 0.144, 15.293], [2.689, 5.437, 19.167], [0.989, 9.554, 16.97], [6.15, 10.209, 17.053], [9.584, 8.154, 15.559], [1.194, 4.242, 15.55], [0.454, 5.367, 13.799], [5.246, 4.901, 12.488], [9.343, 6.563, 13.086], [6.744, 0.843, 19.036], [6.179, 3.323, 14.249], [0.397, 10.143, 14.257], [1.546, 4.22, 12.197]]}, "structure_after_r2SCAN": {"cell_angstrom": [10.5, 10.5, 30.0], "elements": "O Si O Si O O Si Si O Si O Si O O O O Si O O O O Si Si O O O Si O O O O O Si O O O O Si O O O O Si O O Si Si Si O O O Si O O Si O O O O O O Si Si O O O O O Si Si Si Si O Hf O O Hf O O O Hf Hf O O O Hf O Hf O Hf O O Hf O O O O Hf O O O O O Hf Hf O O Hf Hf O O Hf Hf O Hf O O Hf O O O O O O O O Hf O Hf O Hf O O O O O O Hf O O O Hf Hf Hf O O Sm O Dy O Sm Dy O O O O Dy O O Sm Dy O O Sm", "tags": "00111000011111000101011110011001010101110110101111110011011000000000001111222222211212111121222212111111212122222222212111122221112212121111211111111111111111111111", "positions_angstrom": [[10.264, 2.8, 5.747], [2.263, 7.018, 7.292], [7.12, 8.135, 15.297], [7.834, 10.36, 12.285], [3.81, 6.789, 11.14], [3.798, 2.827, 8.537], [10.419, 5.594, 7.787], [8.931, 3.667, 6.256], [3.517, 6.931, 6.289], [5.676, 7.637, 14.885], [5.5, 1.734, 10.323], [4.132, 2.667, 10.093], [7.864, 5.783, 13.575], [4.906, 9.772, 11.176], [2.628, 7.058, 8.872], [5.298, 7.05, 8.113], [6.586, 6.3, 8.705], [4.62, 8.025, 16.083], [7.691, 7.498, 8.77], [8.878, 6.464, 10.923], [1.378, 5.684, 7.109], [9.233, 3.437, 17.29], [4.988, 9.75, 12.812], [9.101, 2.295, 10.132], [0.267, 0.467, 11.097], [4.754, 1.205, 6.595], [3.985, 2.627, 6.932], [7.345, 10.252, 10.745], [8.798, 9.232, 12.986], [5.816, 10.239, 8.566], [1.142, 0.468, 6.378], [5.153, 8.277, 13.467], [9.658, 3.0, 8.818], [3.872, 0.168, 13.484], [2.437, 2.69, 6.384], [3.096, 2.172, 11.187], [10.167, 6.987, 8.564], [6.471, 5.102, 13.784], [4.197, 4.25, 10.558], [6.434, 10.57, 13.168], [7.506, 3.908, 5.47], [1.778, 8.674, 10.902], [5.869, 0.124, 10.141], [3.308, 9.922, 7.688], [0.037, 2.934, 12.188], [5.055, 7.336, 6.525], [0.577, 9.614, 10.271], [9.069, 7.42, 9.685], [6.219, 5.83, 10.196], [8.594, 1.261, 12.485], [9.654, 8.843, 10.222], [4.915, 5.608, 11.08], [1.452, 8.335, 6.784], [1.031, 9.946, 8.784], [2.328, 7.173, 10.468], [1.967, 2.227, 16.386], [5.306, 8.948, 6.302], [1.273, 6.132, 11.026], [8.174, 7.977, 20.147], [5.923, 6.235, 5.66], [10.247, 4.506, 8.97], [1.723, 9.815, 7.362], [6.281, 4.722, 6.231], [6.855, 5.044, 7.72], [4.933, 3.802, 6.303], [8.547, 2.899, 7.639], [9.44, 5.187, 6.566], [0.447, 2.175, 8.232], [0.943, 2.064, 6.663], [4.836, 10.209, 7.26], [9.757, 9.67, 14.333], [9.831, 1.735, 11.491], [4.382, 7.978, 20.269], [2.451, 7.445, 19.914], [0.864, 7.038, 24.134], [0.859, 9.48, 24.195], [9.614, 3.092, 23.772], [2.61, 7.088, 22.175], [4.36, 7.037, 24.132], [2.611, 1.84, 22.191], [2.61, 8.334, 23.764], [0.687, 8.108, 16.943], [4.872, 1.94, 15.464], [9.61, 9.812, 22.382], [6.202, 5.506, 18.381], [6.113, 3.092, 23.773], [5.423, 2.77, 18.612], [6.163, 4.209, 19.902], [8.895, 10.267, 18.286], [4.686, 9.454, 17.786], [6.108, 7.092, 22.174], [6.534, 8.23, 18.286], [0.863, 5.675, 22.657], [2.611, 4.558, 22.376], [7.862, 9.48, 24.197], [0.862, 4.237, 24.192], [7.833, 10.522, 20.626], [9.611, 8.336, 23.765], [1.258, 5.925, 20.536], [3.007, 8.204, 17.99], [9.037, 4.82, 18.125], [2.608, 3.031, 13.875], [2.679, 2.754, 18.848], [9.535, 9.443, 19.95], [4.361, 10.927, 22.673], [3.558, 0.501, 17.439], [9.614, 7.088, 22.178], [7.96, 6.391, 18.736], [7.862, 10.928, 22.675], [6.113, 4.563, 22.378], [7.862, 1.795, 24.15], [2.612, 3.09, 23.773], [0.861, 10.927, 22.674], [9.615, 4.558, 22.374], [7.865, 5.674, 22.654], [0.865, 1.793, 24.15], [4.359, 9.478, 24.193], [9.777, 2.541, 20.29], [4.362, 1.792, 24.149], [10.152, 2.453, 18.285], [4.38, 4.772, 20.672], [5.585, 6.01, 14.888], [7.784, 2.871, 20.076], [6.112, 9.816, 22.386], [7.865, 4.237, 24.188], [6.112, 1.844, 22.191], [6.11, 8.334, 23.764], [0.819, 3.462, 20.813], [7.906, 9.126, 16.822], [7.85, 2.568, 17.136], [4.361, 5.674, 22.656], [2.61, 9.813, 22.382], [0.759, 8.5, 19.209], [9.612, 1.839, 22.192], [10.805, 0.63, 20.311], [7.86, 7.04, 24.128], [3.579, 4.464, 16.444], [2.484, 4.259, 20.12], [9.235, 7.674, 17.516], [9.923, 3.654, 15.882], [4.361, 4.235, 24.189], [3.627, 6.347, 16.988], [3.971, 2.595, 17.148], [6.237, 8.672, 20.404], [5.352, 10.288, 19.54], [1.764, 6.52, 16.266], [4.547, 2.465, 13.217], [7.67, 5.5, 20.518], [1.392, 1.031, 18.17], [8.714, 10.409, 15.367], [7.153, 1.694, 15.261], [2.204, 0.686, 14.905], [2.963, 5.808, 18.777], [1.178, 9.944, 16.586], [6.363, 10.499, 16.923], [10.214, 8.248, 14.992], [1.438, 4.261, 15.387], [0.867, 5.295, 13.634], [5.358, 5.127, 12.556], [9.77, 6.632, 12.916], [7.006, 1.197, 18.849], [6.498, 3.518, 14.076], [0.472, 10.566, 13.891], [1.756, 4.127, 11.947]]}, "notes_on_the_results": {"known_limit": "Where our DFT code holds a lanthanide's 4f shell in the core, it uses pslibrary's PAW files with an added f projector. That projector was set by agreement with VASP, so a repeat in VASP isn't wholly independent. "}, "run_times": ["melt and quench of 2 cells with the learned potential PET-MAD, 64 runs (164 atoms): 3,714 to 6,602 s each on 4 vCPUs (AMD EPYC).", "r²SCAN relaxation in our DFT code, 128 runs (164 atoms): 125 to 1,239 s each on 16 vCPUs (AMD EPYC, Intel Xeon).", "HSE06 single point in our DFT code, 4 runs (164 atoms): 522 to 854 s each on 16 vCPUs (AMD EPYC, Intel Xeon)."]}